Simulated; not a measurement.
{"series": "Binding of C₂H₇NO, to give M(I) with 1 × ethanolamine, at a net charge of +1", "what_changes": "the element M", "about": "These values are gathered from the members' own records, and the series may have further members that aren't given here. A pair of members is compared in the methods that have both. The methods disagree on it if two put it in opposite orders, each by more than any stated margin, and it's otherwise too close to tell if one is within that margin. Signs are counted likewise. A percentage is null where the mean size is within the margin. Agreement between methods doesn't show that they're right.", "quantities": [{"quantity": "log₁₀ K of binding, with 12 outer waters", "methods_and_checks": ["Single points in def2-TZVPD and SMD water, with any CCSD(T) in a local approximation (DLPNO) and near its basis limit, on B3LYP-D4's structures and vibrations of the lowest forms that a learned potential proposed, at 25 °C. Any CCSD(T) has ωB97M-V's outer waters. All methods share their arrangements, which scatter by about 6 kJ/mol a solute, so small differences between members may be chance. Against 553 binding constants that were measured, or follow from measured constants, ωB97M-V's values with 12 outer waters were 2.5 powers of ten off on average (50% of their mean size), with a mean error of +1.8. The other methods' average misses were: PBE0-D3(BJ) 3.3, r²SCAN-D4 2.9, CCSD(T) 2.5 (on 131). Between like-charged cases that differ only in the ion or the ligand, the 2741 changes were off by 67% of their measured mean size, and 92% of the 1754 of a power of ten or more had the right sign. Within one oxidation state, the 2708 changes were off by 67% of their measured mean size, and 92% of the 1736 of a power of ten or more had the right sign. The check of ωB97M-V, whose marks were 2 powers of ten, 50% and 85%, was missed."], "members": [{"member": "Cu", "note": "[Cu(H₂O)₄]⁺ + C₂H₇NO ⇌ [Cu(C₂H₇NO)(H₂O)]⁺ + 3 H₂O.", "ωB97M-V": 3.4, "PBE0-D3(BJ)": 4.2, "r²SCAN-D4": 4.4}, {"member": "Ag", "note": "[Ag(H₂O)₄]⁺ + C₂H₇NO ⇌ [Ag(C₂H₇NO)(H₂O)]⁺ + 3 H₂O. Its record lists a doubt.", "ωB97M-V": 2.7, "PBE0-D3(BJ)": 4.2, "r²SCAN-D4": 3.9}, {"member": "Au", "note": "[Au(H₂O)₂]⁺ + C₂H₇NO ⇌ [Au(C₂H₇NO)(H₂O)]⁺ + H₂O.", "ωB97M-V": 9.8, "PBE0-D3(BJ)": 9.8, "r²SCAN-D4": 9.4, "CCSD(T)": 11.7}], "agreement": {"margin": 0.5, "all methods": {"on_each_member's_sign": {"agree": 3, "disagree": 0}, "on_each_pair's_order": {"agree": 2, "disagree": 0, "too_close_to_tell": 1}}, "PBE0-D3(BJ) against ωB97M-V": {"on_each_member's_sign": {"agree": 3, "disagree": 0}, "on_each_pair's_order": {"agree": 2, "disagree": 0, "too_close_to_tell": 1}, "mean_difference": 0.767, "mean_absolute_difference_as_percent_of_the_mean_size": 14.5, "mean_absolute_difference_in_changes_between_members_as_percent_of_their_mean_size": 21.1}, "r²SCAN-D4 against ωB97M-V": {"on_each_member's_sign": {"agree": 3, "disagree": 0}, "on_each_pair's_order": {"agree": 2, "disagree": 0, "too_close_to_tell": 1}, "mean_difference": 0.6, "mean_absolute_difference_as_percent_of_the_mean_size": 16.4, "mean_absolute_difference_in_changes_between_members_as_percent_of_their_mean_size": 22.5}}}, {"quantity": "log₁₀ K of binding, with no outer waters", "methods_and_checks": ["Single points in def2-TZVPD and SMD water, with any CCSD(T) in a local approximation (DLPNO) and near its basis limit, on B3LYP-D4's structures and vibrations of the lowest forms that a learned potential proposed, at 25 °C. Each species' form was chosen by ωB97M-V, allowing for outer waters, and so needn't be its lowest without them, or in another method. Against 553 binding constants that were measured, or follow from measured constants, ωB97M-V's values with no outer waters were 9.3 powers of ten off on average (185% of their mean size), with a mean error of +9.3. The other methods' average misses were: PBE0-D3(BJ) 10.0, r²SCAN-D4 10.1, LC-ωPBE-D3(BJ) 10.4, CCSD(T) 9.1 (on 188). Between like-charged cases that differ only in the ion or the ligand, the 2741 changes were off by 121% of their measured mean size, and 93% of the 1754 of a power of ten or more had the right sign. Within one oxidation state, the 2708 changes were off by 120% of their measured mean size, and 93% of the 1736 of a power of ten or more had the right sign. The check of ωB97M-V, whose marks were 2 powers of ten, 50% and 85%, was missed."], "members": [{"member": "Cu", "note": "[Cu(H₂O)₄]⁺ + C₂H₇NO ⇌ [Cu(C₂H₇NO)(H₂O)₂]⁺ + 2 H₂O.", "ωB97M-V": 6.5, "PBE0-D3(BJ)": 7.7, "r²SCAN-D4": 8.5, "LC-ωPBE-D3(BJ)": 8.2, "CCSD(T)": 9.3}, {"member": "Ag", "note": "[Ag(H₂O)₅]⁺ + C₂H₇NO ⇌ [Ag(C₂H₇NO)(H₂O)]⁺ + 4 H₂O. Its record lists a doubt.", "ωB97M-V": 7.7, "PBE0-D3(BJ)": 9.4, "r²SCAN-D4": 8.3, "LC-ωPBE-D3(BJ)": 10.1, "CCSD(T)": 10.3}, {"member": "Au", "note": "[Au(H₂O)₂]⁺ + C₂H₇NO ⇌ [Au(C₂H₇NO)(H₂O)]⁺ + H₂O.", "ωB97M-V": 13.7, "PBE0-D3(BJ)": 15.4, "r²SCAN-D4": 15.5, "LC-ωPBE-D3(BJ)": 14.8, "CCSD(T)": 15.7}], "agreement": {"margin": 0.5, "all methods": {"on_each_member's_sign": {"agree": 3, "disagree": 0}, "on_each_pair's_order": {"agree": 2, "disagree": 0, "too_close_to_tell": 1}}, "PBE0-D3(BJ) against ωB97M-V": {"on_each_member's_sign": {"agree": 3, "disagree": 0}, "on_each_pair's_order": {"agree": 3, "disagree": 0}, "mean_difference": 1.53, "mean_absolute_difference_as_percent_of_the_mean_size": 16.5, "mean_absolute_difference_in_changes_between_members_as_percent_of_their_mean_size": 6.9}, "r²SCAN-D4 against ωB97M-V": {"on_each_member's_sign": {"agree": 3, "disagree": 0}, "on_each_pair's_order": {"agree": 2, "disagree": 0, "too_close_to_tell": 1}, "mean_difference": 1.47, "mean_absolute_difference_as_percent_of_the_mean_size": 15.8, "mean_absolute_difference_in_changes_between_members_as_percent_of_their_mean_size": 19.4}, "LC-ωPBE-D3(BJ) against ωB97M-V": {"on_each_member's_sign": {"agree": 3, "disagree": 0}, "on_each_pair's_order": {"agree": 3, "disagree": 0}, "mean_difference": 1.73, "mean_absolute_difference_as_percent_of_the_mean_size": 18.6, "mean_absolute_difference_in_changes_between_members_as_percent_of_their_mean_size": 18.1}, "CCSD(T) against ωB97M-V": {"on_each_member's_sign": {"agree": 3, "disagree": 0}, "on_each_pair's_order": {"agree": 3, "disagree": 0}, "mean_difference": 2.47, "mean_absolute_difference_as_percent_of_the_mean_size": 26.5, "mean_absolute_difference_in_changes_between_members_as_percent_of_their_mean_size": 11.1}}}, {"quantity": "the product's shortest bond from the centre to that ligand, in Å", "methods_and_checks": ["B3LYP-D4 in C-PCM water, with no outer waters. Each species' form was chosen by ωB97M-V, allowing for outer waters, and so needn't be its lowest without them, or in another method."], "members": [{"member": "Cu", "note": "In [Cu(C₂H₇NO)(H₂O)₂]⁺.", "B3LYP-D4": 1.953}, {"member": "Ag", "note": "In [Ag(C₂H₇NO)(H₂O)]⁺.", "B3LYP-D4": 2.171}, {"member": "Au", "note": "In [Au(C₂H₇NO)(H₂O)]⁺.", "B3LYP-D4": 2.05}]}]}